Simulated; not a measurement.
{"property": "core-level binding energies and their shifts (XPS)", "surface": "bare α-Al₂O₃(0001)", "species": "HCHO (formaldehyde), adsorbed whole. Its O is bonded to 1 Al of the surface; its C is bonded to 1 O of the surface.", "structure_from": "r²SCAN+rVV10 in our DFT code relaxed it, after a search with a learned potential. It's the lowest structure found in which the adsorbate stays whole, and its reactions, which may lead lower, weren't searched for. In that functional it lies at -1.72 eV from the clean slab and the free adsorbate.", "series": ["Core levels after adsorption of HCHO on bare oxides, changing the oxide", "Core levels after adsorption of HCHO on α-Al₂O₃(0001), changing how the surface is ended"], "slab": "The slab was cut from the bulk crystal, with 4 Al–O₃–Al layers, of which the lowest is held. Its back is bare and relaxed. Here its cell has 56 Al, 85 O, C and 2 H in all, on 1.37 nm², which makes 0.73 of the added species per nm².", "definition": "A binding energy is the energy that takes one electron out of that atom's core shell, with the other electrons relaxed and the nuclei held, as in the main line of an X-ray photoelectron spectrum (XPS). It counts from the clean face's vacuum level, with the substrate's own lines held where they are on the clean face, as spectra are aligned in practice. A measured spectrum counts from the sample's Fermi level, and so lies several eV lower, so it's the distances between the lines here, the substrate's included, that compare with one. A shift is this line less the other, so that a positive one is a higher binding energy. Its initial-state part is the change in the depth of the shell's Kohn–Sham level without a hole, and its final-state part is the rest, which is negative where the hole is better screened. Satellites, multiplets and vibrations are left out.", "method": "Plane-wave PAW DFT in VASP 6.6.1, in r²SCAN, HSE06 and PBEsol, all on that one structure, with a cutoff of 450 eV, real-space projectors, Gaussian smearing of 0.05 eV, the Γ point, and the Coulomb kernel cut off across the vacuum. The PAW files are Al_GW, O, C and H. Each energy is the difference of two self-consistent total energies, with and without the hole (ΔSCF). The hole is spherical and has no spin, and the rest of the core is frozen. The runs have no spin. The electron leaves the slab. Our own classical correction turns the thin slab, with a hole in every cell, into a thick solid with one hole. It treats the hole as a charge in a layered dielectric (after Komsa and Pasquarello, Phys. Rev. Lett. 110, 095505, 2013), whose permittivity is the slab's own answer to a field in r²SCAN. With a hole the bands' fillings are held, with few or no empty bands, so VASP's warnings of too few bands and of their order are expected. The energy is minimised until a step gains under 3 meV, or for at most 16 steps (twice, if those still gain over 30), in PBEsol from the ground state's orbitals, and then in each other functional from the last one's. That aims at the state which grows out of the ground state, though where the hole pulls an empty level down, electrons can drift into it. Charges are Bader's, from critic2, and count the hole's own. They're only a rough guide to a shift, since a hole makes its atom's basin swell, and the border between two atoms of one element moves easily. So a species' gain of Bader electrons overstates what the hole draws from the slab, most of all where its atom is bonded to the surface. A bond here is a distance within about 0.4 Å of the sum of two covalent radii.", "scale": "The calculation gives only differences, so each functional is made to match one measured line of each element, which no shift depends on: O 1s at 539.9 eV in H2O gas (as given by Ozaki et al., 2016); C 1s at 290.84 eV in CH4 gas (as given by Wang and Chong, 2025); Al 2p3/2 at 72.7 eV from the Fermi level in aluminium (as given by Preobrajenski et al., 2021), with HSE06 made to match r²SCAN on AlCl3 gas instead. ", "known_errors": "Our lab check was on OH, water and small molecules on oxides, half of them on TiO₂. r²SCAN missed 14 measured shifts between two lines of one element in one sample by 0.30 eV on average, or 11% of their mean size (HSE06 by 0.31 eV and PBEsol by 0.29 eV), and by 1.1 at most, and had the right sign in 14 of the 14 of 0.2 eV or more. It missed 4 distances between lines of unlike elements by 0.34 eV on average, or 0.16% (HSE06 by 0.26 eV and PBEsol by 0.53 eV), and by 0.5 at most. That met our own marks. The scale of Al is set in a metallic crystal, and carries over to other materials less well. On such scales r²SCAN's binding energies of gases were off from measurements by -0.1 to +0.1 eV for Sn, -1.2 to -0.3 eV for Ti, -1.1 to -0.3 eV for Cr, +0.3 to +0.4 eV for Fe and +0.2 to +0.9 eV for Co (at most 0.3%), and no other element was tested. A distance between such a line and another element's has that error too, and shifts between like compounds should be surer. On the molecules by which we chose the PAW files, r²SCAN's shifts differed on average from those of all-electron PySCF, whose whole core relaxes, by 0.03 eV for O (2%; 8 molecules; 0.05 eV in the final-state part alone), 0.05 eV for C (1%; 10 molecules; 0.03 eV in the final-state part alone) and 0.15 eV for Al (6%; 6 molecules; 0.09 eV in the final-state part alone). In tests on a few insulators and semiconductors, a line moved by 0.03 eV on average and 0.16 at most with the holes twice as far apart, at the same coverage (21 holes, in PBEsol); by 0.03 eV on average and 0.10 at most with a thicker slab (9 holes, in PBEsol); by 0.01 eV on average and 0.08 at most with a finer k-mesh (15 holes, in PBEsol); by 0.03 eV on average and 0.13 at most with a cutoff of 600 eV and exact projectors (9 holes, in r²SCAN). Between our thin slabs of one compound, the distance of the substrate's own lines from each other varies by up to about 0.4 eV (0.7 in SrTiO₃). No shift of a surface species from a free molecule was checked against measurements, and such a one also has the error of the face's vacuum level. The lines are for this coverage, and include the field of the species in the other cells. In three PBEsol tests outside metals, a quarter of the coverage moved a line by 0.14 to 0.37 eV, or 14 to 27% of the species' change to the vacuum level. A line also depends on its structure: bonds 0.02 Å shorter moved one molecule's Hf 4f by 0.22 eV.", "substrate": {"about": "Its own lines are of a hole on one atom near the clean slab's middle, which is only 3 Å under its outermost atoms, moved by their initial-state shifts to the mean of that element's atoms there.", "binding_energy_eV": {"Al 2p3/2": {"r²SCAN": 78.69, "HSE06": 78.57, "PBEsol": 78.47}, "O 1s": {"r²SCAN": 535.34, "HSE06": 535.24, "PBEsol": 535.46}}, "electronic_permittivity_in_the_slab's_middle_in_r²SCAN": 3.2, "change_of_the_vacuum_level_from_the_clean_face's_in_r²SCAN_eV": 0.37}, "lines": [{"line": "O 1s", "atom": "O1", "which_is": "O in HCHO, bonded to C, and to Al of the surface", "atoms_like_it_with_itself": 1, "bond_lengths_ang": {"C": [1.36], "surface Al": [1.75]}, "height_over_the_clean_face's_outermost_heavy_atom_ang": 2.0, "binding_energy_eV": {"r²SCAN": 536.17, "HSE06": 536.12, "PBEsol": 536.28}, "shifts": [{"from": "the substrate's own line", "eV": {"r²SCAN": 0.83, "HSE06": 0.88, "PBEsol": 0.82}, "initial-state_part_in_r²SCAN_eV": -0.03, "final-state_part_in_r²SCAN_eV": 0.86}, {"from": "free HCHO's O bonded to C", "eV": {"r²SCAN": -3.28, "HSE06": -3.31, "PBEsol": -3.33}, "initial-state_part_in_r²SCAN_eV": -1.7, "final-state_part_in_r²SCAN_eV": -1.58}], "in_r²SCAN": {"bader_charge_without_and_with_the_hole_e": [-1.36, -0.74], "species'_gain_of_bader_electrons_with_the_hole": 0.25, "correction_for_the_hole's_images_already_included_eV": 2.38}}, {"line": "C 1s", "atom": "C2", "which_is": "C in HCHO, bonded to 2 H and O, and to O of the surface", "atoms_like_it_with_itself": 1, "bond_lengths_ang": {"H": [1.09, 1.09], "O": [1.36], "surface O": [1.54]}, "height_over_the_clean_face's_outermost_heavy_atom_ang": 1.5, "binding_energy_eV": {"r²SCAN": 292.31, "HSE06": 292.39, "PBEsol": 292.22}, "shifts": [{"from": "free HCHO's C bonded to 2 H and O", "eV": {"r²SCAN": -2.33, "HSE06": -2.28, "PBEsol": -2.37}, "initial-state_part_in_r²SCAN_eV": -0.34, "final-state_part_in_r²SCAN_eV": -1.99}], "in_r²SCAN": {"bader_charge_without_and_with_the_hole_e": [0.94, -0.11], "species'_gain_of_bader_electrons_with_the_hole": 0.54, "correction_for_the_hole's_images_already_included_eV": 2.32}}, {"line": "O 1s", "atom": "O3", "which_is": "surface O bonded to 3 Al, and to C of the species", "atoms_like_it_with_itself": 1, "bond_lengths_ang": {"Al": [1.87, 1.88, 2.04], "species C": [1.54]}, "height_over_the_clean_face's_outermost_heavy_atom_ang": 0.0, "binding_energy_eV": {"r²SCAN": 536.94, "HSE06": 536.9, "PBEsol": 537.07}, "shifts": [{"from": "the substrate's own line", "eV": {"r²SCAN": 1.6, "HSE06": 1.66, "PBEsol": 1.61}, "initial-state_part_in_r²SCAN_eV": 1.37, "final-state_part_in_r²SCAN_eV": 0.23}], "in_r²SCAN": {"bader_charge_without_and_with_the_hole_e": [-1.41, -0.84], "correction_for_the_hole's_images_already_included_eV": 2.22}}, {"line": "Al 2p3/2", "atom": "Al4", "which_is": "surface Al bonded to 3 O, and to O of the species", "atoms_like_it_with_itself": 1, "bond_lengths_ang": {"O": [1.71, 1.71, 1.88], "species O": [1.75]}, "height_over_the_clean_face's_outermost_heavy_atom_ang": 0.5, "binding_energy_eV": {"r²SCAN": 78.51, "HSE06": 78.43, "PBEsol": 78.39}, "shifts": [{"from": "the substrate's own line", "eV": {"r²SCAN": -0.19, "HSE06": -0.14, "PBEsol": -0.08}, "initial-state_part_in_r²SCAN_eV": -0.69, "final-state_part_in_r²SCAN_eV": 0.5}], "in_r²SCAN": {"bader_charge_without_and_with_the_hole_e": [2.48, 2.96], "correction_for_the_hole's_images_already_included_eV": 2.22}}], "agreement_of_the_functionals": {"shifts_whose_sign_they_agree_on": 4, "shifts_whose_sign_they_disagree_on": 0, "other_shifts_within_0.1_eV_of_zero_in_one_or_more": 1, "their_mean_span": "0.07 eV, or 4% of the shifts' mean size"}, "clean_face's_top_atoms'_binding_energies_in_r²SCAN_eV": ["Al bonded to 3 O, 0.0 Å deep: 79.04", "O bonded to 3 Al, 0.1 Å deep: 535.48", "Al bonded to 6 O, 1.0 Å deep: 78.19", "Al bonded to 6 O, 1.3 Å deep: 78.65"], "structure": {"about": "In Å, with z along the outward normal. The atoms with lines are numbered, and the rest of the species and the slab's nearest atoms follow.", "cell_ang": [[12.576, 0.0, 0.0], [-6.288, 10.891, 0.0], [0.0, 0.0, 19.0]], "atoms": ["O1 0.00 0.00 0.00", "C2 -0.18 1.24 -0.53", "O3 -0.21 0.99 -2.06", "Al4 0.09 -0.79 -1.55", "H 0.65 1.92 -0.38", "H -1.15 1.68 -0.30", "O 1.61 -1.24 -2.20", "O -1.20 -1.72 -2.19", "Al -1.74 1.42 -3.05", "Al 1.01 1.97 -3.36", "O 0.74 3.43 -2.19", "O -2.11 2.95 -2.17", "O 2.35 1.41 -2.16", "O -0.59 2.41 -4.28", "O -2.84 0.33 -2.14", "O -1.42 0.01 -4.29", "O 1.37 0.38 -4.31", "O 0.69 -3.65 -2.16", "Al -0.82 -3.23 -3.04", "Al -0.83 4.05 -2.20", "Al 2.73 -0.13 -3.02", "Al 1.86 -2.70 -3.32", "O 0.29 -2.29 -4.34", "Al -2.59 -1.16 -3.29", "Al 3.67 2.46 -2.02", "Al 0.08 -0.65 -5.17"]}, "run_times": ["the ground state of a slab in VASP, in PBEsol and then r²SCAN and then HSE06, with its answer to a field (144 atoms): 1,935 s on 16 vCPUs (AMD EPYC).", "a core hole of a slab in VASP, in PBEsol and then r²SCAN and then HSE06, 4 runs (144 atoms): 597 to 956 s each on 16 vCPUs (AMD EPYC, Intel Xeon)."]}